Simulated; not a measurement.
{"formula": "TiMo8", "space_group": "I4/mmm", "property": "relaxed structure and formation energy", "method": {"name": "r²SCAN", "program": "dft", "known_error": "On alloys and other crystals with few anions or none in our tests, it missed measured formation enthalpies by 0.05 eV per atom and volumes by 1.5% on average. Its competing phases and elements may have used one too. Put on one zero, their energies agreed within 0.13 meV per atom in nine of ten, but about one magnetic run in fifty ended in another state."}, "notes": ["A learned potential took the relaxation's first steps, and DFT finished it. No distortion of lower symmetry was looked for, except any that an order of spins or orbitals brings, so the crystal may be unstable against one.", "The hull is built from a list of measured and predicted phases of these elements, in the same method. Most of those were relaxed by a learned potential and then loosely by DFT, which in a few left the potential's cell as it was.", "In our tests the cohesive energies of 22 transition metals missed by 0.4 eV per atom on average, and a compound carries its elements' errors in proportion.", "The states at the Fermi level are averaged over about 0.1 eV.", "A label such as Mo1 counts that element's sites, in the structure's order.", "The formation energy is relative to ω-Ti (lower in r²SCAN than its usual form) and bcc Mo."], "structure": {"cell": {"a": 9.452, "c": 3.15}, "sites": [["Ti", "2a", 0, 0, 0], ["Mo", "8h", 0.3313, 0.3313, 0], ["Mo", "8i", 0.3326, 0, 0]], "relaxed_in": "r²SCAN", "before_relaxation": {"source": "a calculated one from the Open Quantum Materials Database", "space_group": "I4/mmm", "cell": {"a": 9.476, "c": 3.16}, "sites": [["Ti", "2a", 0, 0, 0], ["Mo", "8h", 0.3317, 0.3317, 0], ["Mo", "8i", 0.3326, 0, 0]]}}, "values": {"formation_energy_eV_per_atom": -0.084, "energy_above_hull_meV_per_atom": 0, "cohesive_energy_eV_per_atom": 5.61, "band_gap_eV": 0.0, "states_at_fermi_level_per_eV_per_atom": 0.49, "unenhanced_sommerfeld_coefficient_mJ_per_K2_per_mol_of_atoms": 1.15, "density_g_per_cm3": 9.62, "volume_Å3_per_atom": 15.63, "magnetic_order": "none", "dimensions_of_bonding": 3, "is_polar": false, "nearest_neighbours_Å": {"Mo–Mo": 2.69, "Ti–Mo": 2.75}, "neighbours": {"Ti": "12 Mo (8 at 2.75 and 4 at 3.14 Å) and 2 Ti at 3.15 Å", "Mo1": "12 Mo (6 at 2.69 to 2.72 and 6 at 3.13 to 3.19 Å) and 2 Ti at 2.75 Å", "Mo2": "13 Mo (8 at 2.72 to 2.74 and 5 at 3.13 to 3.16 Å) and 1 Ti at 3.14 Å"}, "lowest_mixture_of_other_formulas": [{"formula": "Ti2Mo13", "space_group": "P-1", "share_of_atoms": 0.556, "formation_energy_eV_per_atom": -0.098, "structure_is_by_analogy": true}, {"formula": "TiMo11", "space_group": "Cmmm", "share_of_atoms": 0.444, "formation_energy_eV_per_atom": -0.064, "structure_is_by_analogy": true}], "energy_above_that_mixture_meV_per_atom": -1}, "notes_on_the_results": {"notes": ["Another structure of this formula, one built by analogy with a form of TiV₂Mo₆, in space group C2/m, lies 1 meV per atom below the crystal, which counts as a tie, and has nearly the same volume.", "The relaxed crystal is itself among the listed phases, one from OQMD.", "No lower state came from starting with parallel spins."]}, "run_times": {"relaxation_and_ground_state": ["The learned potential PET-MAD, first guess at the structure, which DFT may not use (9 atoms): 14 s on 4 vCPUs (AMD EPYC).", "r²SCAN single point, 5 runs (9 atoms): from 6 s (81 k-points, spin-polarised) to 18 s (375 k-points, spin-polarised, light settings) on 4 vCPUs (AMD EPYC), summing to 59 s.", "r²SCAN relaxation, 2 runs (9 atoms, 5 steps): 8 s (375 k-points) and 8 s (648 k-points) on 16 vCPUs (AMD EPYC).", "r²SCAN single point with band energies (9 atoms, 375 k-points, bands at 159 k-points): 9 s on 16 vCPUs (AMD EPYC).", "Together these used 12 vCPU-minutes."]}}